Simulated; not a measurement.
{"formula": "Fe2RuIr6", "space_group": "P-1", "property": "relaxed structure and formation energy", "method": {"name": "r²SCAN", "program": "our DFT code", "known_error": "On magnetic metals in our tests, it missed measured formation enthalpies by 0.08 eV per atom and volumes by 2% on average. Its competing phases and elements may have used any of our builds. Put on one zero, their energies agreed within 0.13 meV per atom in nine of ten, but about one magnetic run in fifty ended in another state."}, "notes": ["A learned potential took the relaxation's first steps, and DFT finished it. No distortion of lower symmetry was looked for, except any that an order of spins or orbitals brings, so the crystal may be unstable against one.", "The values with spin–orbit coupling rest on a further run, with no atom moved and the spins started along c. All the others leave it out.", "The hull is built from a list of measured and predicted phases of these elements, in the same method. Most of those were relaxed by a learned potential and then loosely by DFT, which in a few left the potential's cell as it was.", "In our tests the cohesive energies of 22 transition metals missed by 0.4 eV per atom on average, and a compound carries its elements' errors in proportion.", "The states at the Fermi level are averaged over about 0.1 eV.", "A label such as Ir1 counts that element's sites, in the structure's order.", "The formation energy is relative to ferromagnetic bcc Fe, hcp Ru and fcc Ir.", "Our list of phases has no other structure of this formula, so none was compared.", "r²SCAN puts the magnetic metals Cr, Fe and Co too low in energy beside many of their compounds, so one that has been made can seem unstable, most of all where that element is among its competing phases. In our tests, the formation energies of CoSb, Co₂P, Zr₂Co, HfCo₂, FeGe, FeSi and Cr₃Si lay about 0.1 to 0.2 eV per atom above measured ones, but those of Pt's alloys with Cr or Fe (CrPt₃, FePt, FePt₃ and Fe₃Pt) lay about as far below.", "r²SCAN can give a metal moments that are too large, or that the real one lacks, and can choose the wrong order."], "structure": {"cell": {"a": 4.68, "b": 4.663, "c": 6.726, "alpha": 76.4, "beta": 83.27, "gamma": 59.99}, "sites": [["Fe", "2i", 0.3317, 0.5587, 0.3329], ["Ru", "1a", 0, 0, 0], ["Ir", "2i", 0.0019, 0.7768, 0.6644], ["Ir", "2i", 0.3343, 0.3357, 0.9942], ["Ir", "2i", 0.3372, 0.1118, 0.6656]], "relaxed_in": "r²SCAN", "before_relaxation": {"source": "a calculated one from the Alexandria database", "space_group": "P-1", "cell": {"a": 4.686, "b": 4.688, "c": 6.752, "alpha": 76.43, "beta": 83.11, "gamma": 60.09}, "sites": [["Fe", "2i", 0.3326, 0.5558, 0.3356], ["Ru", "1a", 0, 0, 0], ["Ir", "2i", 0.002, 0.7763, 0.6642], ["Ir", "2i", 0.3343, 0.3376, 0.9967], ["Ir", "2i", 0.3349, 0.1156, 0.6644]]}}, "values": {"formation_energy_eV_per_atom": -0.036, "energy_above_hull_meV_per_atom": 74, "cohesive_energy_eV_per_atom": 6.52, "band_gap_eV": 0.0, "states_at_fermi_level_per_eV_per_atom": 0.96, "unenhanced_sommerfeld_coefficient_mJ_per_K2_per_mol_of_atoms": 2.26, "density_g_per_cm3": 18.36, "volume_Å3_per_atom": 13.73, "magnetic_order": "antiferromagnetic", "kind_of_order_is_decided_in_this_method": true, "net_moment_μB_per_formula_unit": 0.0, "formation_energy_with_spin_orbit_eV_per_atom": -0.045, "band_gap_with_spin_orbit_eV": 0.0, "states_at_fermi_level_with_spin_orbit_per_eV_per_atom": 0.97, "dimensions_of_bonding": 3, "is_polar": false, "nearest_neighbours_Å": {"Fe–Ir": 2.64, "Ir–Ir": 2.65, "Fe–Ru": 2.67}, "neighbours": {"Fe": "10 Ir at 2.64 to 2.71 Å, 1 Ru at 2.67 Å and 1 Fe at 2.69 Å [anticuboctahedron]", "Ru": "2 Fe at 2.67 Å and 10 Ir (4 at 2.69 and 6 at 2.70 Å) [cuboctahedron]", "Ir1": "7 Ir at 2.65 to 2.73 Å, 4 Fe (1 at 2.66, 1 at 2.69 and 2 at 2.70 Å) and 1 Ru at 2.70 Å [anticuboctahedron]", "Ir2": "2 Fe at 2.64 and 2.71 Å, 7 Ir at 2.65 to 2.73 Å and 3 Ru (1 at 2.69 and 2 at 2.70 Å) [cuboctahedron]", "Ir3": "7 Ir at 2.65 to 2.71 Å, 4 Fe (2 at 2.67 and 2 at 2.71 Å) and 1 Ru at 2.69 Å [anticuboctahedron]"}, "lowest_mixture_of_other_formulas": [{"formula": "RuIr5", "space_group": "Cmmm", "share_of_atoms": 0.5, "formation_energy_eV_per_atom": -0.038, "structure_is_from": "Alexandria"}, {"formula": "FeIr", "space_group": "Pm-3m", "share_of_atoms": 0.444, "formation_energy_eV_per_atom": -0.2, "structure_is_by_analogy": true}, {"formula": "RuIr", "space_group": "Pmma", "share_of_atoms": 0.056, "formation_energy_eV_per_atom": -0.052, "structure_is_from": "our own calculations"}], "energy_above_that_mixture_meV_per_atom": 74}, "repeats": [{"of": "relaxation and ground state", "report": ["VASP relaxed Fe₂RuIr₆ again in r²SCAN, from our DFT code's structure but with its own starting spins, with VASP's own PAW files and energies of the elements. Our DFT code's values are in brackets.", "It has space group P-1, with a = 4.677 Å (4.680 Å), b = 4.661 Å (4.663 Å), c = 6.726 Å (6.726 Å), α = 76.40° (76.40°), β = 83.27° (83.27°), γ = 60.00° (59.99°), and no atom shifted by more than 0.003 Å within the cell.", "Formation energy: −0.038 eV per atom (−0.036).", "Volume: 13.72 Å³ per atom (13.73).", "Gap: 0.00 eV (0.00).", "Net moment: 0.00 μB per formula unit (0.00).", "Largest site moment: 3.08 μB (3.07).", "Magnetism: antiferromagnetic, with no net moment. Spins are parallel out to 3.80 Å, and opposed in half of the Fe–Fe pairs at 4.64 Å and in none at 4.67 Å. The spins form (001) layers 2.2 to 4.4 Å apart, two up and two down. The moments within atomic spheres, whose radii are about 0.4 of each atom's shortest bond and so grow with it, are Fe ±3.08, Ir2 ±0.04 μB.", "This is the lowest state found from 16 collinear starts (one more did not converge). On the structure relaxed from parallel spins, rougher runs with fewer k-points give the states these energies in meV per Fe, by the share of Fe–Fe pairs that are opposed: this order (none at 2.67 Å, none at 3.78 Å, none at 4.64 Å and 1/8 at 4.67 Å), −47; all at 2.67 Å, all at 3.78 Å, all at 4.64 Å and 1/4 at 4.67 Å, −16.4; none at 2.67 Å, all at 3.78 Å, all at 4.64 Å and half at 4.67 Å, −10.8; parallel, 0. With each relaxed and with the full k-points, this state lies 49 meV per Fe below parallel spins. The list leaves out further states, from +2.3 up."], "run_times": {"this_calculation": ["The learned potential PET-OMat, finite-difference Hessian to precondition DFT's relaxation, 4 runs: from 9 s (9 atoms) to 14 s (18 atoms) on 4 vCPUs (AMD EPYC), summing to 49 s."]}}], "run_times": {"relaxation_and_ground_state": ["The learned potential PET-OMat, first guess at the structure, which DFT may not use (9 atoms): 9 s on 4 vCPUs (AMD EPYC).", "Our DFT code, r²SCAN single point (9 atoms, 75 k-points, spin-polarised): 18 s on 4 vCPUs (AMD EPYC).", "Our DFT code, r²SCAN single point, 26 runs: from 9 s (9 atoms, 405 k-points, light settings) to 75 s (18 atoms, 396 k-points, spin-polarised) on 16 vCPUs (AMD EPYC), summing to 13 min.", "Our DFT code, r²SCAN relaxation, 4 runs (spin-polarised): from 28 s (9 atoms, 320 k-points, 6 steps) to 1.7 min (18 atoms, 192 k-points, 5 steps) on 16 vCPUs (AMD EPYC), summing to 4.1 min.", "Our DFT code, r²SCAN single point with band energies, 2 runs (18 atoms, 396 k-points, bands at 226 k-points, spin-polarised): 1.9 to 2.1 min each on 16 vCPUs (AMD EPYC).", "Our DFT code, r²SCAN single point with density of states (18 atoms, 84 k-points, 672-point k-mesh for the density of states, spin-polarised): 58 s on 16 vCPUs (AMD EPYC).", "Our DFT code, r²SCAN+SOC single point with density of states (18 atoms, 84 k-points, 672-point k-mesh for the density of states): 4.0 min on 16 vCPUs (AMD EPYC).", "Together these used 6.9 vCPU-hours."]}}